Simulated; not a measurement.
{"formula": "Au8Zn3Ga2", "space_group": "Cmmm", "property": "optical response and colour of a metal", "method": {"name": "r²SCAN", "program": "dft", "known_error": "In our tests on 21 metals, its reflectance near 633 nm missed the measured one by 4 percentage points in the median, but by 19 to 28 in copper, TiN and AuAl₂, and in an earlier test by 38 in VN."}, "notes": ["The spectrum is that of independent particles, without local fields or spin–orbit coupling. The free electrons' damping isn't calculated, but taken as 0.1 eV. The transitions between bands are smeared by 0.1 eV, and their lifetimes, which would smooth peaks and dips, are left out.", "A reflectance is a flat surface's at normal incidence, and the colour is that of its mirror reflection in daylight. They and ε are means over polarisations. The film is free-standing and has that mean ε, and the sunlight is AM1.5G. The sphere is far smaller than the wavelength, and a value for a range is a mean over photon energy.", "r²SCAN puts the filled d bands of Au too high, so any transitions from them begin too low, in a true metal by some tenths of an eV.", "The lowest plasmon is taken as the first energy at which ε₁ rises through zero with an ε₂ under 2, or under 5 if that zero is sharp."], "structure": {"cell": {"a": 8.796, "b": 12.071, "c": 4.362}, "sites": [["Au", "4i", 0, 0.1169, 0], ["Au", "4i", 0, 0.3623, 0], ["Au", "8q", 0.2476, 0.3729, 0.5], ["Zn", "2c", 0.5, 0, 0.5], ["Zn", "4g", 0.2541, 0, 0], ["Ga", "4j", 0, 0.2386, 0.5]], "relaxed_in": "r²SCAN", "starting_structure": "a calculated one from the Alexandria database"}, "values": {"unscreened_plasma_energy_of_free_electrons_eV": 6.98, "least_unscreened_plasma_energy_over_polarisations_eV": 6.75, "polarisation_of_plasmon_and_onset": "none, as they are those of the mean ε", "lowest_plasmon_eV": null, "interband_onset_eV": null, "reflectance_percent": {"450 nm": 71, "550 nm": 81, "633 nm": 88, "650 nm": 88}, "permittivity_at_633_nm": {"ε1": -22, "ε2": 7.5}, "interband_ε2": {"0.5 eV": 158, "0.75 eV": 73, "1 eV": 46, "1.25 eV": 25, "1.5 eV": 14, "2 eV": 6.6, "3 eV": 5.6, "5 eV": 4.0}, "plasmonic_quality_−ε1/ε2_at_633_nm": 2.9, "colour_CIELAB": {"L*": 92, "a*": 2, "b*": 8, "C*": 9}, "sunlight_absorbed_by_an_opaque_piece_percent": 16, "daylight_through_a_10_nm_film_percent": 35, "width_of_hyperbolic_range_eV": 0.0, "absorption_of_a_small_sphere_in_water_um2_per_um3": {"400 to 700 nm": 18, "700 to 1350 nm": 1.2}, "mean_interband_ε2_from_800_to_2500_nm": 54}, "ground_state": {"method": "r²SCAN", "program": "dft", "energy_above_hull_meV_per_atom": 52, "magnetic_order": "none"}, "notes_on_the_results": {"notes": ["The free electrons' plasma energy is 6.98 eV (6.7 along a, 6.9 along b and 7.3 along c). The mean ε₁ first rises through zero at 8.04 eV, but with an ε₂ of 2.9 that is too damped to count as a plasmon. With such a loss a zero counts only if its width is under a fifth of its energy, and this one's width is more than that energy. The mean ε has no plasmon up to 22 eV.", "The mean ε₂ of the transitions between bands is already over 1 at 0.3 eV, the lowest energy that is looked at, so no onset is given.", "At 633 nm, depending on the polarisation, it reflects 86% along a, 90% along b and 86% along c, a contrast of 5 points by the unrounded values.", "The absorption of a small sphere of it in water has no strong, clear peak between 0.5 and 5 eV, but rises to 99 μm² per μm³ by 5 eV. The sphere's plasmon needs ε₁ near −3.5 and a small ε₂.", "The remaining notes are on the crystal's structure and ground state.", "The crystal's relaxation began in space group P2/m with 13 atoms in the primitive cell, and ended within 0.03 Å of the higher symmetry of space group Cmmm."]}, "run_times": {"this_property": ["r²SCAN single point with independent-particle optics (13 atoms, 250 k-points, 180 bands, k·p interpolation between the k-points): 58 s on 16 vCPUs (AMD EPYC)."]}}